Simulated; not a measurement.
{"subject": "AlSb with C on 3.12% of the Sb sites (5.4×10²⁰ cm⁻³)", "series": ["Dopants on 3.12% of the Sb sites of AlSb (5.4×10²⁰ cm⁻³)", "C on Sb in AlSb"], "host": {"name": "AlSb", "space_group": "F-43m", "conventional_vectors_ang": {"a": [6.158, 0.0, 0.0], "b": [0.0, 0.0, 6.158], "c": [0.0, -6.158, 0.0]}, "about": "Its lattice was relaxed beforehand in our DFT code, with r²SCAN+rVV10.", "conduction_edge_at": "0.88 of the way from Γ to X", "valence_edge_at": "Γ"}, "cell": {"about": "One neutral dopant in a periodic cell with the undoped lattice, so the dopants form an ordered array, all of them substitutional, with no pairs, clusters or compensating defects. It doesn't show whether so much can be dissolved, or how much of it would be active in a real sample. In particular, one neutral dopant can't form a negative DX centre by taking another's electron.", "formula": "Al32Sb31C", "nearest_dopants_apart_ang": 12.3, "vectors_ang": [[12.316, 0.0, 0.0], [0.0, 12.316, 0.0], [0.0, 0.0, 12.316]]}, "structure": {"method": "r²SCAN in VASP 6.6.1 (our patched build), on a k-mesh of 3×3×3, through Γ, with our own optimiser. PBEsol first relaxed 6 starts with no symmetry in a cell of 64 atoms: the dopant on its site, with its neighbours moved out or in, with a bond broken in either of two ways, and shaken. r²SCAN then relaxed the lowest few there, each with the symmetry that it nearly had, and the best once more with no symmetry and a bond stretched. A form with less symmetry is taken only if it's lower by about 0.03 eV. In r²SCAN, a dopant whose valence differs from the replaced atom's began with a moment, and unless one is given lost it, or was lower without it. A hybrid's own relaxation, which wasn't run, might trap a carrier that this leaves free.", "site": "Sb site, beside 4 Al", "point_group": "-43m", "keeps_the_site's_symmetry": true, "dopant's_move_ang": 0.0, "bonds_ang": ["Al 2.046", "Al 2.046", "Al 2.046", "Al 2.046"], "the_replaced_atom's_bonds_ang": ["Al 2.667", "Al 2.667", "Al 2.667", "Al 2.667"], "atoms_near_the_dopant_ang": ["C 0.000 0.000 0.000", "Al -1.181 1.181 1.181", "Al -1.181 -1.181 -1.181", "Al 1.181 1.181 -1.181", "Al 1.181 -1.181 1.181", "Sb -0.026 2.968 2.968", "Sb 0.026 2.968 -2.968", "Sb 0.026 -2.968 2.968", "Sb -0.026 -2.968 -2.968", "Sb 2.968 -0.026 2.968", "Sb 2.968 0.026 -2.968", "Sb 2.968 2.968 -0.026", "Sb 2.968 -2.968 0.026", "Sb -2.968 0.026 2.968", "Sb -2.968 -0.026 -2.968", "Sb -2.968 2.968 0.026", "Sb -2.968 -2.968 -0.026"]}, "lattice_strain": {"method": "r²SCAN in VASP 6.6.1 (our patched build): the doped cell's stress, less the undoped cell's and corrected for the plane waves' cutoff and the forces left on its atoms, over the host's stiffness. This is the strain that would free the cell, to first order, averaged over the dopant's orientations. It includes the free carriers' own effect. The bands below are at the undoped lattice, and the gap's further change is the undoped host's under this strain, in r²SCAN.", "known_error": "Against measured lattices, for 17 dopants in Si, Ge, diamond, GaAs, GaSb and two oxides, the median error in the strain over the dopants' density was 0.25 Å³, or 9%, with every sign right, which passed our check. In those oxides, Nb's in SrTiO₃ was 1% too large, and Sn's in In₂O₃ 37% too small. It has no layered host.", "mean_linear_strain_percent": -0.888, "linear_strain_over_the_dopants'_density_ang3": -16.6, "gap's_further_change_eV": -0.037}, "bands": {"method": "Each method is a self-consistent run in VASP 6.6.1 (our patched build) on the structure above, with a Gaussian smearing of 0.08 eV and no spin–orbit coupling. Our own script unfolds its orbitals by projecting them on the host's Bloch states. A doped cell's band edge is where most of the weight of the host's edge state has gone, so the dopant's own states may lie in the gap beyond it. Where the dopant splits degenerate states, an edge or valley is the mean of those that fold onto one k-point of the cell. Changes are from the same cell with no dopant, and an edge's own shift is against the mean potential at the cores of the host's atoms beyond the dopant's neighbours. A share on an atom is that of the weight within all the atoms' spheres. Carriers count as free where over half of their orbital (or 35%, if that gives a whole number of them) lies on the host's few states nearest the edge, or nearly all on its nearest dozen, and the edge itself holds some. Two filled orbitals that share one such state evenly count as one. The plane waves reach 430 eV, with the PAW files Al_GW, C_GW and Sb_GW. The undoped host's Fermi surface for that many carriers comes from fine k-meshes of its primitive cell, in the same method, at 0 K, and gives the rigid bands' values. The unfolded band's shift and slope at 4 pairs of k-points then give the values with the dopant, and those with the same carriers in a uniform background in its place. Those points lie away from the array's Bragg planes, on HSE06's surface for the nearest of 0.5, 1, 2 or 3 carriers in the cell. An ordered array also slows an orbital just by mixing in the host's states that it folds nearby, as a random alloy wouldn't. So the slope is divided by that which the same mixture of up to 14 of the nearest would have in the rigid bands. The Fermi level and the edges keep the array's repulsion between those states, except among nearly level ones, whose mean is taken. The optical mass is ne²/ε₀ωp², with ωp unscreened, so a measured plasma edge lies lower by about √ε∞. It has no enhancement by phonons. None of these functionals has the carriers' dynamical screening, which narrows a real doped crystal's gap, and only the hybrid has part of their exchange. The array folds host states near the valence edge onto each other, and the dopant's self-consistent potential mixes them. The scattering potential is the root-mean-square matrix element between those that first become nearly level, about 0.21 eV from the edge and 0.51 Å⁻¹ apart, times the cell's volume. Where a second band is nearly level at the same wavevector, the mean includes the element with it too, which may be zero by symmetry. In the Born approximation the rate of scattering between them goes as its square. It isn't a mobility, and says nothing of scattering between other states. It's left out where the dopant mixes them strongly with further levels.", "known_error": "The masses missed our check against measured plasma energies: for 10 pairs of host and dopant, HSE06's median error was 32%, and the meta-GGAs' 19 to 34%. In HSE06, Mo in In₂O₃ got no mass, and counts as a miss. P in Ge was within 1%, Sn in In₂O₃ about 10% too light, C in GaAs 45% too heavy, and Nb in SrTiO₃ 65% too light. Two labs' masses for Al in ZnO themselves differ by a factor of 1.8. The rise of the absorption edge, or of the Fermi level over the valence edge, missed our check: for 10 donors in oxides and GaN, HSE06's was always above the measured one, by a median of 0.24 eV, or 82%, and the meta-GGAs' by 0.23 to 0.29 eV. It had the right order in 39 of the 41 pairs of one lab's samples that differ by over 0.05 eV. The gap's narrowing by carriers missed our check: for Si in β-Ga₂O₃ and Zn in GaAs, HSE06 gave only about 12% of that inferred from measurements, and the meta-GGAs about 5%. In our tests on F in ZnO and Al in Si, a cutoff of 620 eV with finer grids moved the meta-GGAs' change of gap, Fermi level and mass by at most 1%. For Al in 54 atoms of Si, a finer k-mesh moved HSE06's by 3%, 1% and under 1%. The array's shape matters. For 147 dopants in two shapes of cell, scaled to one concentration, r²SCAN's change of gap differed by a median of 0.012 eV (28% of it), and for one in ten by over 0.04 eV, or more than its own size. Between two shapes of cell, for 120 donors and acceptors in r²SCAN, the dopant's effect on the Fermi level differed by a median of 0.006 eV (2% of its depth), and for one in ten by over 0.04 eV (9%). Its effect on the mass differed by under 4% of the mass for nine in ten.", "HSE06, a screened hybrid": {"k_mesh": "2×2×2, shifted off Γ", "spin": "It was run without spin.", "outcome": "Each dopant gives 1 free hole to the host's valence band, or 5.4×10²⁰ cm⁻³.", "undoped_gap_eV": 1.739, "gap_change_eV": -0.077, "conduction_edge": {"shift_eV": -0.004, "weight_kept_percent": 59, "on_the_dopant_percent": 4.8, "split_between": [{"shift_eV": -0.037, "weight_percent": 54}, {"shift_eV": 0.073, "weight_percent": 37}]}, "valence_edge": {"shift_eV": 0.073, "weight_kept_percent": 95, "on_the_dopant_percent": 0.8}, "next_valleys": [{"band": "conduction", "at": "L", "from_the_edge_when_undoped_eV": 0.191, "change_eV": -0.03}, {"band": "conduction", "at": "Γ", "from_the_edge_when_undoped_eV": 0.527, "change_eV": 0.005}], "free_holes": {"with_the_dopant": {"fermi_level_below_the_valence_edge_eV": 0.148, "fermi_level_below_the_conduction_edge_eV": 1.81, "optical_mass_in_electron_masses": 0.411, "unscreened_plasma_energy_eV": 1.34}, "undoped_in_a_uniform_background": {"gap_change_eV": 0.001, "fermi_level_below_the_valence_edge_eV": 0.18, "optical_mass_in_electron_masses": 0.403, "unscreened_plasma_energy_eV": 1.35}, "undoped_with_rigid_bands": {"fermi_level_below_the_valence_edge_eV": 0.177, "optical_mass_in_electron_masses": 0.405, "unscreened_plasma_energy_eV": 1.35, "states_at_the_fermi_level_per_eV_cm3": 4.6e+21}}, "band_at_the_fermi_surface": {"slope_over_the_undoped_band's": 0.99, "at_each_pair_of_k_points": [0.97, 0.99, 0.99, 0.99], "with_only_the_seven_nearest_put_down_to_the_array": 0.98, "with_the_array's_own_slowing": 0.89, "weight_kept_percent": 86, "on_the_dopant_percent": 0.4, "on_the_replaced_atom_when_undoped_percent": 2.7}, "scattering_potential_for_holes_eV_ang3": 110.0}, "r²SCAN, a meta-GGA": {"k_mesh": "6×6×6, shifted off Γ", "spin": "It was run without spin.", "outcome": "Each dopant gives 1 free hole to the host's valence band, or 5.4×10²⁰ cm⁻³.", "undoped_gap_eV": 1.469, "gap_change_eV": -0.054, "conduction_edge": {"shift_eV": -0.003, "weight_kept_percent": 63, "on_the_dopant_percent": 4.7, "split_between": [{"shift_eV": -0.036, "weight_percent": 57}, {"shift_eV": 0.078, "weight_percent": 34}]}, "valence_edge": {"shift_eV": 0.052, "weight_kept_percent": 95, "on_the_dopant_percent": 0.9}, "next_valleys": [{"band": "conduction", "at": "L", "from_the_edge_when_undoped_eV": 0.229, "change_eV": -0.033}, {"band": "conduction", "at": "Γ", "from_the_edge_when_undoped_eV": 0.626, "change_eV": -0.02}], "free_holes": {"with_the_dopant": {"fermi_level_below_the_valence_edge_eV": 0.144, "fermi_level_below_the_conduction_edge_eV": 1.558, "optical_mass_in_electron_masses": 0.418, "unscreened_plasma_energy_eV": 1.33}, "undoped_in_a_uniform_background": {"gap_change_eV": 0.017, "fermi_level_below_the_valence_edge_eV": 0.174, "optical_mass_in_electron_masses": 0.41, "unscreened_plasma_energy_eV": 1.34}, "undoped_with_rigid_bands": {"fermi_level_below_the_valence_edge_eV": 0.174, "optical_mass_in_electron_masses": 0.409, "unscreened_plasma_energy_eV": 1.34, "states_at_the_fermi_level_per_eV_cm3": 4.7e+21}, "rigid_bands'_change_with_spin_orbit_coupling": {"fermi_level's_depth_eV": 0.132, "optical_mass_percent": 24}}, "band_at_the_fermi_surface": {"slope_over_the_undoped_band's": 0.98, "at_each_pair_of_k_points": [0.96, 0.98, 0.98, 0.98], "with_only_the_seven_nearest_put_down_to_the_array": 0.97, "with_the_array's_own_slowing": 0.89, "weight_kept_percent": 86, "on_the_dopant_percent": 0.5, "on_the_replaced_atom_when_undoped_percent": 2.7}, "scattering_potential_for_holes_eV_ang3": 100.0}, "TASK, a meta-GGA made for band gaps": {"k_mesh": "6×6×6, shifted off Γ", "spin": "It was run without spin.", "outcome": "Each dopant gives 1 free hole to the host's valence band, or 5.4×10²⁰ cm⁻³.", "undoped_gap_eV": 2.083, "gap_change_eV": -0.053, "conduction_edge": {"shift_eV": 0.008, "weight_kept_percent": 85, "on_the_dopant_percent": 3.1, "split_between": [{"shift_eV": -0.03, "weight_percent": 74}, {"shift_eV": 0.101, "weight_percent": 12}]}, "valence_edge": {"shift_eV": 0.062, "weight_kept_percent": 95, "on_the_dopant_percent": 0.8}, "next_valleys": [{"band": "conduction", "at": "L", "from_the_edge_when_undoped_eV": 0.373, "change_eV": -0.039}, {"band": "conduction", "at": "Γ", "from_the_edge_when_undoped_eV": 0.956, "change_eV": -0.098}], "free_holes": {"with_the_dopant": {"fermi_level_below_the_valence_edge_eV": 0.148, "fermi_level_below_the_conduction_edge_eV": 2.178, "optical_mass_in_electron_masses": 0.41, "unscreened_plasma_energy_eV": 1.34}, "undoped_in_a_uniform_background": {"gap_change_eV": 0.019, "fermi_level_below_the_valence_edge_eV": 0.181, "optical_mass_in_electron_masses": 0.402, "unscreened_plasma_energy_eV": 1.35}, "undoped_with_rigid_bands": {"fermi_level_below_the_valence_edge_eV": 0.181, "optical_mass_in_electron_masses": 0.401, "unscreened_plasma_energy_eV": 1.36, "states_at_the_fermi_level_per_eV_cm3": 4.5e+21}}, "band_at_the_fermi_surface": {"slope_over_the_undoped_band's": 0.98, "at_each_pair_of_k_points": [0.96, 0.98, 0.98, 0.98], "with_only_the_seven_nearest_put_down_to_the_array": 0.97, "with_the_array's_own_slowing": 0.88, "weight_kept_percent": 86, "on_the_dopant_percent": 0.5, "on_the_replaced_atom_when_undoped_percent": 2.7}, "scattering_potential_for_holes_eV_ang3": 110.0}, "LAK, a meta-GGA made for gaps and bonding": {"k_mesh": "6×6×6, shifted off Γ", "spin": "It was run without spin.", "outcome": "Each dopant gives 1 free hole to the host's valence band, or 5.4×10²⁰ cm⁻³.", "undoped_gap_eV": 1.645, "conduction_edge": {"note": "It isn't well defined, since the dopant spreads its weight over levels that lie well apart.", "split_between": [{"shift_eV": -0.031, "weight_percent": 51}, {"shift_eV": 0.088, "weight_percent": 43}]}, "valence_edge": {"shift_eV": 0.057, "weight_kept_percent": 95, "on_the_dopant_percent": 0.9}, "next_valleys": [{"band": "conduction", "at": "L", "from_the_edge_when_undoped_eV": 0.216, "change_eV": null}, {"band": "conduction", "at": "Γ", "from_the_edge_when_undoped_eV": 0.705, "change_eV": null}], "free_holes": {"with_the_dopant": {"fermi_level_below_the_valence_edge_eV": 0.149, "optical_mass_in_electron_masses": 0.422, "unscreened_plasma_energy_eV": 1.32}, "undoped_in_a_uniform_background": {"gap_change_eV": 0.014, "fermi_level_below_the_valence_edge_eV": 0.18, "optical_mass_in_electron_masses": 0.414, "unscreened_plasma_energy_eV": 1.34}, "undoped_with_rigid_bands": {"fermi_level_below_the_valence_edge_eV": 0.18, "optical_mass_in_electron_masses": 0.412, "unscreened_plasma_energy_eV": 1.34, "states_at_the_fermi_level_per_eV_cm3": 4.5e+21}}, "band_at_the_fermi_surface": {"slope_over_the_undoped_band's": 0.98, "at_each_pair_of_k_points": [0.96, 0.98, 0.98, 0.98], "with_only_the_seven_nearest_put_down_to_the_array": 0.97, "with_the_array's_own_slowing": 0.88, "weight_kept_percent": 86, "on_the_dopant_percent": 0.5, "on_the_replaced_atom_when_undoped_percent": 2.7}, "scattering_potential_for_holes_eV_ang3": 110.0}, "agreement": "The methods agree on the number of free carriers. At the undoped lattice the gap narrows in HSE06, r²SCAN and TASK. Against the rigid bands', the optical mass changes by no more than 8% in HSE06, r²SCAN, TASK and LAK."}, "run_times": ["PBEsol relaxation of a doped cell in VASP, 6 runs (64 atoms): 345 to 764 s each on 8 vCPUs (AMD EPYC).", "r²SCAN relaxation of a doped cell in VASP, 2 runs (64 atoms): 596 to 1,555 s each on 32 vCPUs (AMD EPYC, Intel Xeon).", "r²SCAN bands of the doped cell in VASP (64 atoms): 837 s on 32 vCPUs (AMD EPYC).", "r²SCAN stress of the doped cell in VASP (64 atoms): 2,215 s on 16 vCPUs (Intel Xeon).", "r²SCAN stress of the undoped cell in VASP (64 atoms): 745 s on 16 vCPUs (AMD EPYC).", "r²SCAN bands of the undoped cell in VASP (64 atoms): 651 s on 32 vCPUs (Intel Xeon).", "r²SCAN bands of the undoped cell with carriers in a uniform background in VASP (64 atoms): 618 s on 32 vCPUs (Intel Xeon).", "TASK bands of the doped cell in VASP (64 atoms): 1,078 s on 32 vCPUs (AMD EPYC).", "TASK bands of the undoped cell in VASP (64 atoms): 581 s on 32 vCPUs (Intel Xeon).", "TASK bands of the undoped cell with carriers in a uniform background in VASP (64 atoms): 919 s on 32 vCPUs (AMD EPYC).", "LAK bands of the doped cell in VASP (64 atoms): 640 s on 32 vCPUs (AMD EPYC).", "LAK bands of the undoped cell in VASP (64 atoms): 618 s on 32 vCPUs (AMD EPYC).", "LAK bands of the undoped cell with carriers in a uniform background in VASP (64 atoms): 630 s on 32 vCPUs (Intel Xeon).", "HSE06 bands of the doped cell in VASP (64 atoms): 2,807 s on 32 vCPUs (AMD EPYC).", "HSE06 bands of the undoped cell in VASP (64 atoms): 3,403 s on 32 vCPUs (Intel Xeon).", "HSE06 bands of the undoped cell with carriers in a uniform background in VASP (64 atoms): 2,501 s on 32 vCPUs (Intel Xeon)."]}